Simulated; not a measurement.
{"formula": "Ge", "space_group": "Fd-3m", "property": "point defect", "of": {"defect": "Ge vacancy", "site": ["Ge", "8a", 0.125, 0.125, 0.125]}, "method": {"name": "r²SCAN supercell at one k-point, searched from several starting structures in PBEsol, corrected for its size, and set against HSE06's band edges", "program": "VASP 6.6.1, with our DFT code for the band edges and the permittivity, and pydefect 0.10.1 for the correction", "known_error": "This sort of defect wasn't checked systematically, but donors' levels deeper than 0.1 eV were 0.4 eV from measured ones on average, and anion vacancies' 0.6 eV; formation energies were 0.5 eV off for Schottky and Frenkel pairs, nearly all in halides, and a like calculation of neutral oxygen vacancies was 0.8 eV off."}, "notes": ["In silicon so small a cell misses the pairing of the vacancy's bonds, so +1 comes out stable, which it isn't, and in r²SCAN the levels were 0.4 eV off.", "Charges from +2 to −4 were calculated, in a supercell of 68 atoms whose images lie 10.8 Å apart. There, at one mean-value k-point, away from Γ, VASP relaxed 24 defect structures with PBEsol, and then, with r²SCAN, the best at each charge that the defect held. A relaxation stops, often at its first step in the second functional, once it is predicted to gain under 4 meV more in the first or 8 meV in the second, and that gain is counted. One that runs out of steps may have up to 50 meV left. The size correction (after Kumagai and Oba) uses a static permittivity of 11.6. Of three sites it is on the one that is lowest at a charge of 0, by 0.38 and 0.40 eV in PBEsol. Its other charges were started only there, and on another site its levels may differ."], "caution": "Some of these results are doubtful; see the notes after them.", "values": {"host_band_gap_eV": 1.42, "stable_charges": [2, 1, 0, -1], "transition_levels": [{"charges": "+2/+1", "above_valence_band_eV": 0.4, "below_conduction_band_eV": 1.02}, {"charges": "+1/0", "above_valence_band_eV": 0.5, "below_conduction_band_eV": 0.92}, {"charges": "0/-1", "above_valence_band_eV": 1.3, "below_conduction_band_eV": 0.11}], "formation_energy_with_fermi_level_at_valence_band_top_eV": {"+2": 2.4, "+1": 2.81, "0": 3.3, "-1": 4.61, "-2": 6.13}, "formation_energy_with_fermi_level_in_mid_gap_eV": 3.3, "growth_for_these_energies": {"favours_the_defect": "most", "chemical_potentials_from_elements_at_0_K_eV": {"Ge": 0.0}, "in_equilibrium_with": ["the phases into which the crystal would decompose, in its place"]}, "unpaired_electrons": {"+2": 0, "+1": 1, "0": 0, "-1": 1}, "capture_of_a_carrier": {"charge_before": 1, "captures": "electron", "zero_phonon_line_eV": 0.92, "relaxation_energy_eV": 0.29, "mean_phonon_energy_meV": 11, "huang_rhys_factor": 25.7, "classical_barrier_to_nonradiative_capture_eV": 0.34, "emission_peak_if_radiative_eV": 0.63, "emission_width_at_300_K_eV": 0.29}}, "structure": {"origin_choice": 2, "cell": {"a": 15.249}, "sites": [["Ge", "8a", 0.125, 0.125, 0.125], ["Ge", "32e", 0.2169, 0.2169, 0.2169], ["Ge", "96g", 0.0674, 0.0674, 0.3704]], "relaxed_in": "r²SCAN", "starting_structure": "a calculated one from the Materials Project"}, "ground_state": {"method": "r²SCAN", "program": "our DFT code", "energy_above_hull_meV_per_atom": 45, "magnetic_order": "none"}, "notes_on_the_results": {"notes": ["Aligned by the mean electrostatic potential, HSE06's valence-band top lies 0.13 eV below r²SCAN's, and its conduction-band bottom 0.21 eV above r²SCAN's, whose gap is 1.07 eV with the supercell's settings. Unless it is said below, a deep level stays put while those edges move, so its depth changes by that edge's shift.", "At a charge of 0, its 4 nearest Ge (at first 2.43 Å away) move about 0.25 Å inwards. At a charge of −1, with one unpaired electron and 47% of the atoms' spin on four Ge, its 4 nearest Ge (at first 2.43 Å away) move about 0.3 Å inwards. At a charge of +1, with one unpaired electron and 60% of the atoms' spin on four Ge, its 4 nearest Ge (at first 2.43 Å away) move about 0.1 Å inwards. At a charge of +2, its 4 nearest Ge (at first 2.43 Å away) move by under 0.05 Å on average.", "These energies put the crystal 45 meV per atom above its competing phases of other formulas, so it is taken as level with them, which narrows the chemical potentials' range or fixes them.", "At a charge of +1 the defect can capture an electron from the conduction-band bottom, which frees 0.92 eV. The atoms then move, by 6.8 amu^½ Å in mass-weighted distance, and give 0.29 eV to phonons, so the emission peaks at 0.63 eV. By the forces that set off that motion, the phonons' mean energy is 11 meV, and so the Huang–Rhys factor is 26. That makes the band 0.13 eV wide at half its height in the cold, and 0.29 eV at 300 K. The two states' parabolas cross 0.34 eV up, which is the classical barrier to capture without light. Any error in HSE06's gap passes into these energies. Stiff modes rule the phonons' mean energy, so the Huang–Rhys factor is a lower bound. In our tests in GaN, this method's emission peaks were 0.15 to 0.9 eV too low.", "These numbers aren't settled, and are only for information. With the Fermi level at the valence-band top, the formation energy came out at 8.15 eV at a charge of −3 and 10.79 eV at −4.", "At a charge of −2, where it isn't stable, the last carriers may be the band's own, which only so small a cell holds near the defect. The level (0/−1) lies inside r²SCAN's own conduction band, and would leave the gap if it moved with that edge to HSE06's. The level (0/−1) lies so near the conduction-band bottom that the charge −1 may not be stable. The charge +1 is stable by only 0.05 eV, which is within this method's error, so it may not be stable at all.", "The remaining notes are on the crystal's structure and ground state.", "Another structure of this formula, a measured one (COD 9011999) in space group Fd-3m too but with its atoms arranged differently, lies 44 meV per atom below the crystal.", "At its size, the gap in r²SCAN is typically 20 to 40% too narrow, by our tests, and can be under half the real one."]}, "run_times": {"this_property": ["Our DFT code, r²SCAN single point (34 atoms, 16 k-points): 17 s on 4 vCPUs (AMD EPYC).", "Our DFT code, HSE06 single point with band energies (34 atoms, 16 k-points, bands at 1 k-point): 1.9 min on 32 vCPUs (AMD EPYC).", "Our DFT code, r²SCAN single point with band energies (34 atoms, 3×3×3 k-mesh, bands at 4 k-points): 10 s on 16 vCPUs (AMD EPYC).", "Our DFT code, r²SCAN DFPT Γ-point phonons, permittivity and Born charges with their ground state (34 atoms, 3×3×3 k-mesh, 4×4×4 k-mesh for the density and further k-points of its own for the field's response): 4.8 min on 16 vCPUs (AMD EPYC).", "pydefect, finite-size charge corrections, 26 runs: 2 to 4 s each on 4 vCPUs (Intel Xeon), summing to 64 s.", "Its runs, timed or not, include those on the perfect crystal, and any on an element, but not those behind its hull of competing phases."]}}